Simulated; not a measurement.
{"formula": "Zr3Zn4Se", "space_group": "I4/mcm", "property": "Bader charges", "method": {"name": "r²SCAN, with Bader's analysis of the density", "program": "our DFT code", "known_error": "In our tests on over 100 crystals, our DFT code's and VASP's mean charges of an element differed by 0.01 e in the median, and by about 0.3 e at most, in perchlorates, where our DFT code's match a calculation with all the electrons."}, "notes": ["A Bader charge is not an oxidation state: in a salt it's usually smaller, and in an alloy it also counts how the atoms share the space.", "Our own script averages the atoms' charges, and gives any maximum of the density on a bond between two like atoms of a non-metal or metalloid to those atoms.", "Electrons between the atoms, as in an electride, count as an atom's unless the density has a maximum there."], "values": {"mean_charges_e": {"Zr": 1.42, "Zn": -0.71, "Se": -1.41}, "mean_basin_volumes_Å3": {"Zr": 15.6, "Zn": 17.7, "Se": 22.9}}, "structure": {"cell": {"a": 7.385, "c": 10.302}, "sites": [["Zr", "4a", 0, 0, 0.25], ["Zr", "8h", 0.1579, 0.6579, 0], ["Zn", "16l", 0.1445, 0.6445, 0.3092], ["Se", "4c", 0, 0, 0]], "relaxed_in": "r²SCAN", "starting_structure": "a calculated one from the Open Quantum Materials Database"}, "ground_state": {"method": "r²SCAN", "program": "our DFT code", "energy_above_hull_meV_per_atom": 69, "magnetic_order": "none"}, "run_times": {"this_property": ["Our DFT code, r²SCAN single point with Bader charges (16 atoms, 7×7×7 k-mesh): 27 s on 4 vCPUs (AMD EPYC)."]}}